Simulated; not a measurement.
{"formula": "C7H9N", "space_group": "Fdd2", "property": "effective masses", "method": {"name": "r²SCAN+rVV10 without spin–orbit coupling or phonons, as the bare bands' conductivity masses, averaged over each edge's carriers at 300 K", "program": "The DFT code and BoltzTraP2 26.3.1"}, "notes": ["A carrier's mass is the harmonic mean over directions.", "The distance to the next band is the least at one k-point, among the states within 0.1 eV of the edge.", "Values are capped at 50 mₑ. A heavier mass is only rough, and the interpolation's noise can make it far too light.", "Coordinates of k are in the reciprocal axes of the conventional cell.", "The remaining notes are on the crystal's structure and ground state.", "In a crystal of molecules, the gap in r²SCAN+rVV10 was typically 35 to 45% narrower than by G₀W₀ in our tests."], "caution": "Some of these results are doubtful; see the notes after them.", "structure": {"cell": {"a": 13.557, "b": 14.45, "c": 6.193}, "sites": [["C", "8a", 0, 0, 0], ["C", "16b", 0.0206, 0.0805, 0.886], ["C", "16b", 0.0196, 0.078, 0.6609], ["C", "16b", 0.039, 0.1622, 0.5267], ["H", "8a", 0, 0, 0.1756], ["H", "16b", 0.0376, 0.1445, 0.9695], ["H", "16b", 0.0306, 0.3108, -0.0367], ["H", "16b", 0.0852, 0.1446, 0.3882], ["H", "16b", 0.0754, 0.2166, 0.6191], ["N", "8a", 0, 0, 0.552]], "relaxed_in": "r²SCAN+rVV10", "starting_structure": "a measured one from the Crystallography Open Database"}, "values": {"electron_mass_mₑ": 4.4, "electron_masses_by_direction_mₑ": {"along c": 2.0, "along a": 6.8, "along b": 19}, "electron_density_of_states_mass_mₑ": 5.6, "effective_density_of_conduction_states_at_300_K_per_cm3": 3.4e+20, "conduction_bottom_at": "Γ", "distance_to_the_next_conduction_band_eV": 0.0, "hole_mass_mₑ": 3.8, "hole_masses_by_direction_mₑ": {"along c": 1.3, "along b": "over 50", "along a": "over 50"}, "hole_density_of_states_mass_mₑ": 14, "effective_density_of_valence_states_at_300_K_per_cm3": 1.3e+21, "valence_top_at": "near k = (0, 0.13, 0.48)", "distance_to_the_next_valence_band_eV": 0.0}, "ground_state": {"method": "r²SCAN+rVV10", "program": "dft", "energy_above_hull_meV_per_atom": 123, "magnetic_order": "none"}, "notes_on_the_results": {"notes": ["Holes, whose edge lies at a point near k = (0, 0.13, 0.48): 1.30 mₑ along c, 100 along b and 190 along a, with a harmonic mean of 3.84. Their density-of-states mass, with all bands and valleys, is 14.2 mₑ. At the edge's own wavevector, the next band lies 0.04 eV lower. Among the states within 0.1 eV of the edge, that vertical distance falls to zero.", "HSE06 puts the valence top near k = (0, 0, 0.67), so the holes' masses may differ from these.", "The remaining notes are on the crystal's structure and ground state.", "Its volume ends 6% smaller than in the measured structure from which it began. The calculation leaves out thermal and zero-point expansion."], "on_the_method": {"known_error": "We have no test on crystals of molecules or on bands as narrow as its electrons' and holes', whose masses depend strongly on the functional, and whose real carriers often hop as small polarons."}}, "run_times": {"this_property": ["r²SCAN+rVV10 single point with band energies, 5 runs (34 atoms, 32 k-points): from 7 s (bands at 44 k-points) to 26 s (bands at 320 k-points) on 16 vCPUs (AMD EPYC), summing to 95 s.", "r²SCAN+rVV10 single point with band energies (34 atoms, 32 k-points, bands at 1 k-point): 7 s on 4 vCPUs (AMD EPYC).", "BoltzTraP2, band interpolation and Boltzmann transport (34 atoms, 8 bands, 514 irreducible k-points): 6 s on 4 vCPUs (AMD EPYC).", "Together these used 26 vCPU-minutes."]}}